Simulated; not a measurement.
{"formula": "Rh6InGa5", "space_group": "Cmmm", "property": "relaxed structure and formation energy", "method": {"name": "r²SCAN", "program": "dft", "known_error": "On alloys and other crystals with few anions or none in our tests, it missed measured formation enthalpies by 0.05 eV per atom and volumes by 1.5% on average. Its competing phases and elements may have used any of our builds. Put on one zero, their energies agreed within 0.13 meV per atom in nine of ten, but about one magnetic run in fifty ended in another state."}, "notes": ["A learned potential took the relaxation's first steps, and DFT finished it. No distortion of lower symmetry was looked for, except any that an order of spins or orbitals brings, so the crystal may be unstable against one.", "The hull is built from a list of measured and predicted phases of these elements, in the same method. Most of those were relaxed by a learned potential and then loosely by DFT, which in a few left the potential's cell as it was.", "In our tests the cohesive energies of 22 transition metals missed by 0.4 eV per atom on average, and a compound carries its elements' errors in proportion.", "The states at the Fermi level are averaged over about 0.1 eV.", "A label such as Rh1 counts that element's sites, in the structure's order.", "The formation energy is relative to fcc Rh, tetragonal In and α-Ga.", "Our list of phases has no other structure of this formula, so none was compared."], "structure": {"cell": {"a": 4.299, "b": 12.904, "c": 6.077}, "sites": [["Rh", "4k", 0, 0, 0.2616], ["Rh", "8n", 0, 0.3287, 0.2544], ["In", "2b", 0.5, 0, 0], ["Ga", "2c", 0.5, 0, 0.5], ["Ga", "4i", 0, 0.1669, 0], ["Ga", "4j", 0, 0.166, 0.5]], "relaxed_in": "r²SCAN", "before_relaxation": {"source": "a calculated one from the Alexandria database", "space_group": "Cmmm", "cell": {"a": 4.307, "b": 12.927, "c": 6.265}, "sites": [["Rh", "4k", 0, 0, 0.2624], ["Rh", "8n", 0, 0.3293, 0.2553], ["In", "2b", 0.5, 0, 0], ["Ga", "2c", 0.5, 0, 0.5], ["Ga", "4i", 0, 0.1674, 0], ["Ga", "4j", 0, 0.1663, 0.5]]}}, "values": {"formation_energy_eV_per_atom": -0.664, "energy_above_hull_meV_per_atom": 34, "cohesive_energy_eV_per_atom": 4.77, "band_gap_eV": 0.0, "states_at_fermi_level_per_eV_per_atom": 0.37, "unenhanced_sommerfeld_coefficient_mJ_per_K2_per_mol_of_atoms": 0.87, "density_g_per_cm3": 10.65, "volume_Å3_per_atom": 14.05, "magnetic_order": "none", "dimensions_of_bonding": 3, "is_polar": false, "nearest_neighbours_Å": {"Rh–Ga": 2.58, "Rh–In": 2.67}, "neighbours": {"Rh1": "6 Ga (4 at 2.59 and 2 at 2.68 Å), 2 In at 2.67 Å and 5 Rh (1 at 2.90 and 4 at 3.08 Å)", "Rh2": "7 Ga at 2.58 to 2.67 Å, 1 In at 2.70 Å and 6 Rh at 2.96 to 3.09 Å", "In": "8 Rh (4 at 2.67 and 4 at 2.70 Å) and 6 Ga at 3.04 Å", "Ga1": "8 Rh (4 at 2.59 and 4 at 2.67 Å), 4 Ga at 3.03 Å and 2 In at 3.04 Å", "Ga2": "8 Rh (2 at 2.60, 4 at 2.65 and 2 at 2.68 Å), 4 Ga at 3.04 Å and 2 In at 3.04 Å", "Ga3": "8 Rh (2 at 2.58, 2 at 2.59 and 4 at 2.62 Å) and 6 Ga (2 at 3.03, 2 at 3.04 and 2 at 3.05 Å)"}, "lowest_mixture_of_other_formulas": [{"formula": "Rh5InGa4", "space_group": "P4/mmm", "share_of_atoms": 0.833, "formation_energy_eV_per_atom": -0.693, "structure_is_from": "OQMD"}, {"formula": "RhGa", "space_group": "Pm-3m", "share_of_atoms": 0.167, "formation_energy_eV_per_atom": -0.727, "structure_is_from": "the Materials Project"}], "energy_above_that_mixture_meV_per_atom": 34}, "notes_on_the_results": {"notes": ["No lower state came from starting with parallel spins."]}, "run_times": {"relaxation_and_ground_state": ["The learned potential PET-MAD, first guess at the structure, which DFT may not use (12 atoms): 12 s on 4 vCPUs (AMD EPYC).", "r²SCAN single point, 4 runs (12 atoms): from 12 s (192 k-points, light settings) to 23 s (192 k-points, spin-polarised, light settings) on 4 vCPUs (AMD EPYC), summing to 71 s.", "r²SCAN single point (12 atoms, 540 k-points): 9 s on 16 vCPUs (AMD EPYC).", "r²SCAN relaxation, 2 runs (12 atoms): 13 s (216 k-points, 5 steps) and 15 s (540 k-points, 4 steps) on 16 vCPUs (AMD EPYC).", "r²SCAN single point with band energies (12 atoms, 270 k-points, bands at 238 k-points): 15 s on 16 vCPUs (AMD EPYC).", "Together these used 19 vCPU-minutes."]}}